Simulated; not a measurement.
{"formula": "GdIn3", "space_group": "Pm-3m", "property": "relaxed structure and ground state", "method": {"name": "r²SCAN0", "program": "dft", "in_general": "The crystal is relaxed with density functional theory in a plane-wave PAW code, using r²SCAN0, a hybrid of r²SCAN with a quarter of exact exchange, with spin. DFT starts from a learned potential's guess (PET-MAD or PET-OMat) where that lies near the starting structure, and from the starting structure too where the guess goes far. A few collinear magnetic orders are tried wherever a moment survives, and the relaxation keeps the starting symmetry unless such an order lowers it. All this is at 0 K, for perfectly ordered crystals, without zero-point energy, spin–orbit coupling, a Hubbard U or long-range dispersion forces. Here r²SCAN relaxes each crystal first and searches its magnetic orders. r²SCAN0 then relaxes it again on a coarser k-mesh, and its energy is corrected to the usual mesh by the change that r²SCAN shows between the two. In HSE06, where we tested it, that leaves an error of about 2 meV per atom in an insulator, and up to 20 in a metal. Where both functionals give a crystal no moments and a gap of over 0.15 eV, and r²SCAN shows that the coarser mesh displaces its structure, that is corrected in the same way."}, "notes": ["r²SCAN0 began from r²SCAN's result, and ran on a coarser k-mesh. Its energy is corrected to the usual mesh by the change that r²SCAN shows between the two, which in a metal leaves it uncertain by 5 to 20 meV per atom."], "structure": {"cell": {"a": 4.626}, "sites": [["Gd", "1a", 0, 0, 0], ["In", "3c", 0, 0.5, 0.5]], "relaxed_in": "r²SCAN0", "starting_structure": "a calculated one from the Materials Project", "before_relaxation": {"space_group": "Pm-3m", "cell": {"a": 4.639}, "sites": [["Gd", "1a", 0, 0, 0], ["In", "3c", 0, 0.5, 0.5]]}}, "values": {"volume_Å3_per_atom": 24.76, "density_g_per_cm3": 8.41, "formation_energy_eV_per_atom": -0.569, "band_gap_eV": 0.0, "magnetic_order": "antiferromagnetic", "net_spin_moment_μB_per_formula_unit": 0.0, "largest_atomic_spin_moment_μB": 7.23}, "notes_on_the_results": {"notes": ["Relaxed GdIn₃: space group Pm-3m, 4 atoms in the primitive cell, 24.76 Å³ per atom, 8.41 g/cm³", "Neighbours: Gd has 12 In at 3.27 Å [cuboctahedron]. In has 4 Gd at 3.27 Å and 8 In at 3.27 Å [cuboctahedron].", "Formation energy: −0.569 eV per atom, from hcp Gd (space group P6_3/mmc, antiferromagnetic in the lowest state that our search found in r²SCAN0, unlike the real metal) and tetragonal In (space group I4/mmm).", "Magnetism: undecided, since r²SCAN0 can't rank its best parallel and opposed orders. The results here are for the one that is antiferromagnetic, with no net moment. Spins are opposed in 2/3 of the Gd–Gd pairs at 4.63 Å and in 2/3 at 6.54 Å. The spins form alternating (110) layers, 3.3 Å apart. The moments within atomic spheres, whose radii are about 0.4 of each atom's shortest bond and so grow with it, are Gd ±7.23 μB. r²SCAN searched the magnetic orders from four collinear starts, and its best with opposed spins was then relaxed in r²SCAN0, as were parallel spins. In r²SCAN0 it lies 46 meV per Gd below them, give or take 80 on these k-meshes, which is too little to rank them. The order that can't be ranked against this one has a net moment. In r²SCAN itself, the best order with opposed spins lies 41 meV per Gd below parallel spins.", "r²SCAN had relaxed the crystal to 24.84 Å³ per atom.", "Band gap (r²SCAN0): none, so it is a metal."]}, "run_times": {"this_calculation": ["r²SCAN single point, 11 runs (spin-polarised): from 5 s (4 atoms, 5×5×5 k-mesh) to 21 s (8 atoms, 432 k-points) on 4 vCPUs (AMD EPYC), summing to 1.9 min.", "r²SCAN relaxation (4 atoms, 500 k-points, spin-polarised, 4 steps): 10 s on 4 vCPUs (AMD EPYC).", "r²SCAN relaxation (4 atoms, 2,000 k-points, spin-polarised, 4 steps): 7 s on 16 vCPUs (AMD EPYC).", "r²SCAN0 single point, 4 runs (spin-polarised): from 70 s (4 atoms, 256 k-points) to 5.2 min (8 atoms, 128 k-points) on 16 vCPUs (Intel Xeon), summing to 12 min.", "PBEsol+U single point, 4 runs (spin-polarised): from 3 s (4 atoms, 32 k-points) to 4 s (8 atoms, 16 k-points) on 4 vCPUs (AMD EPYC), summing to 14 s.", "PBEsol+U search for the lowest filling of the orbitals, 2 runs (spin-polarised, light settings): 2 s (4 atoms, 32 k-points) and 4 s (8 atoms, 16 k-points) on 4 vCPUs (AMD EPYC).", "r²SCAN0 relaxation, 2 runs (spin-polarised): 2.5 min (4 atoms, 256 k-points, 3 steps) and 14 min (8 atoms, 128 k-points, 4 steps) on 16 vCPUs (Intel Xeon).", "Together these used 7.8 vCPU-hours."]}}